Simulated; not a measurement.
{"formula": "W2RuIr9", "space_group": "P4/mmm", "property": "magnetic moments under pressure", "method": {"name": "r²SCAN, from cells of slightly less and more volume with the shape and atoms relaxed, at 0 K", "program": "dft", "known_error": "In our tests of r²SCAN on three strongly magnetic metals, the net moment's fall with pressure was within 12% of the measured one in two of them, but three times too small in YFe₂, and in 29 crystals whose d ln m/d ln V was 1 or more, another meta-GGA found no magnetic order in half, and typically differed by a factor of two in the rest."}, "notes": ["The values leave out spin–orbit coupling.", "The remaining notes are on the crystal's structure and ground state.", "r²SCAN can give a metal moments that are too large, or that the real one lacks, and can choose the wrong order."], "caution": "The crystal's structure or ground state is in some doubt; see the notes after the results.", "structure": {"cell": {"a": 3.861, "c": 11.554}, "sites": [["W", "2g", 0, 0, 0.3292], ["Ru", "1a", 0, 0, 0], ["Ir", "1c", 0.5, 0.5, 0], ["Ir", "2e", 0, 0.5, 0.5], ["Ir", "2h", 0.5, 0.5, 0.3338], ["Ir", "4i", 0, 0.5, 0.168]], "relaxed_in": "r²SCAN", "starting_structure": "a calculated one from the Alexandria database"}, "values": {"log_moment_slope_with_log_volume": null, "hydrostatic_bulk_modulus_GPa": 356}, "ground_state": {"method": "r²SCAN", "program": "dft", "energy_above_hull_meV_per_atom": 54, "magnetic_order": "antiferromagnetic", "kind_of_order_is_decided_in_this_method": false}, "notes_on_the_results": {"notes": ["With 2% less and more volume (steps of 0.02 in ln V), and the shape and atoms relaxed, in the same magnetic order, the pressure changes by +7.56 and −6.69 GPa, which is a bulk modulus of 356 GPa. Each 1% of volume changes a by 0.33% and c by 0.34%.", "The moments are lost when squeezed, so no slope is given. From the squeezed cell to the stretched one, the integral of the spin density's size is 0.000, 0.071 and 0.119 μB per atom.", "The remaining notes are on the crystal's structure and ground state.", "The magnetic order is undecided, since the lowest states are too close to rank with confidence.", "The moments vanish in a run with spin–orbit coupling, so the magnetic order that is given may exist only without it."]}, "run_times": {"this_property": ["r²SCAN relaxation in a fixed cell, 6 runs (24 atoms, 324 k-points, spin-polarised, 4 steps): 2.1 to 3.8 min each on 16 vCPUs (Intel Xeon), summing to 18 min."]}}